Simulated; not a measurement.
{"formula": "MgV2Ga4", "space_group": "I4/mmm", "property": "Bader charges", "method": {"name": "r²SCAN, with Bader's analysis of the density", "program": "our DFT code", "known_error": "In our tests on over 100 crystals, our DFT code's and VASP's mean charges of an element differed by 0.01 e in the median, and by about 0.3 e at most, in perchlorates, where our DFT code's match a calculation with all the electrons."}, "notes": ["A Bader charge is not an oxidation state: in a salt it's usually smaller, and in an alloy it also counts how the atoms share the space.", "Our own script averages the atoms' charges, and gives any maximum of the density on a bond between two like atoms of a non-metal or metalloid to those atoms.", "Electrons between the atoms, as in an electride, count as an atom's unless the density has a maximum there.", "The remaining notes are on the crystal's structure and ground state.", "r²SCAN can give a metal moments that are too large, or that the real one lacks, and can choose the wrong order."], "structure": {"cell": {"a": 6.473, "c": 5.301}, "sites": [["Mg", "2a", 0, 0, 0], ["V", "4d", 0, 0.5, 0.25], ["Ga", "8h", 0.2972, 0.2972, 0]], "relaxed_in": "r²SCAN", "starting_structure": "a calculated one, made by putting other elements into a structure from the Materials Project or the Crystallography Open Database and relaxing it with the learned potential PET-OMat"}, "values": {"mean_charges_e": {"Mg": 1.62, "V": 0.7, "Ga": -0.76}, "mean_basin_volumes_Å3": {"Mg": 6.2, "V": 12.2, "Ga": 20.1}}, "ground_state": {"method": "r²SCAN", "program": "our DFT code", "energy_above_hull_meV_per_atom": 0, "magnetic_order": "antiferromagnetic"}, "run_times": {"this_property": ["Our DFT code, r²SCAN single point with Bader charges (14 atoms, 384 k-points, spin-polarised): 21 s on 16 vCPUs (AMD EPYC)."]}}